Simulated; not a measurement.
{"series": "Permittivity and gap: rutile TiO₂ with 2 Zn for Ti in 12 formula units, made neutral, in the lowest arrangement found, stress-free", "what_changes": "what makes it neutral", "about": "These values are gathered from the members' own records, and the series may have further members that aren't given here. A pair of members is compared in the methods that have both. The methods disagree on it if two put it in opposite orders, each by more than any stated margin, and it's otherwise too close to tell if one is within that margin. Signs are counted likewise. A percentage is null where the mean size is within the margin. Agreement between methods doesn't show that they're right.", "quantities": [{"quantity": "1000 over the mean static permittivity", "methods_and_checks": ["DFT in VASP at 0 K, in small ordered cells, from structures that the learned potential PET-MAD proposed. Each functional has its own relaxations. A ferroelectric cell's permittivity is that of one frozen domain. So a dopant or strain that makes it more polar can lower it here, and yet raise it at room temperature, by bringing the Curie point nearer. No such permittivity has a check against measurements. Of the checks against measurements that bear on such cells, r²SCAN+rVV10 passed 1 and missed 3, as the members' records say. It missed the check of changes with doping and alloying. A doped cell is one arrangement in one shape of cell, either of which can decide the sign of a change. Undoped rutile TiO₂ is much too soft here. Its permittivity in r²SCAN+rVV10 is about 270 along a and 440 along c, against a measured 90 and 167 at room temperature, and 115 and 251 at 4 K (Samara and Peercy). So it probably turns polar too readily with strain or dopants. In PBEsol even the stress-free crystal distorts, by its vibration at (½, ½, ¼), which the real one doesn't."], "members": [{"member": "4 Sb for Ti", "note": "As the cell repeats, its added Sb and Zn atoms form an endless network of sites under 4.7 Å apart.", "r²SCAN+rVV10": 35.6, "PBEsol": 32.1, "LDA": 36.4}, {"member": "4 Ta for Ti", "note": "As the cell repeats, its added Ta and Zn atoms form an endless network of sites under 4.7 Å apart.", "r²SCAN+rVV10": 8.5, "PBEsol": 6.2, "LDA": 10.2}], "agreement": {"margin": 0.5, "all methods": {"on_each_member's_sign": {"agree": 2, "disagree": 0}, "on_each_pair's_order": {"agree": 1, "disagree": 0}}, "PBEsol against r²SCAN+rVV10": {"on_each_member's_sign": {"agree": 2, "disagree": 0}, "on_each_pair's_order": {"agree": 1, "disagree": 0}, "mean_difference": -2.9, "mean_absolute_difference_as_percent_of_the_mean_size": 13.2, "mean_absolute_difference_in_changes_between_members_as_percent_of_their_mean_size": 4.4}, "LDA against r²SCAN+rVV10": {"on_each_member's_sign": {"agree": 2, "disagree": 0}, "on_each_pair's_order": {"agree": 1, "disagree": 0}, "mean_difference": 1.25, "mean_absolute_difference_as_percent_of_the_mean_size": 5.7, "mean_absolute_difference_in_changes_between_members_as_percent_of_their_mean_size": 3.3}}}, {"quantity": "the permittivity between fields of ±1 MV/cm along the most polarisable axis", "methods_and_checks": ["DFT in VASP at 0 K, in small ordered cells, from structures that the learned potential PET-MAD proposed. Each functional has its own relaxations. Of the checks against measurements that bear on such cells, r²SCAN+rVV10 passed none and missed 1, as the members' records say. A doped cell is one arrangement in one shape of cell, either of which can decide the sign of a change."], "members": [{"member": "4 Sb for Ti", "note": "As the cell repeats, its added Sb and Zn atoms form an endless network of sites under 4.7 Å apart.", "r²SCAN+rVV10": 38.7, "PBEsol": 43.9, "LDA": 36.9}, {"member": "4 Ta for Ti", "note": "As the cell repeats, its added Ta and Zn atoms form an endless network of sites under 4.7 Å apart.", "r²SCAN+rVV10": 116.0, "PBEsol": 143.0, "LDA": 101.0}], "agreement": {"margin": 3.0, "all methods": {"on_each_member's_sign": {"agree": 2, "disagree": 0}, "on_each_pair's_order": {"agree": 1, "disagree": 0}}, "PBEsol against r²SCAN+rVV10": {"on_each_member's_sign": {"agree": 2, "disagree": 0}, "on_each_pair's_order": {"agree": 1, "disagree": 0}, "mean_difference": 16.1, "mean_absolute_difference_as_percent_of_the_mean_size": 20.8, "mean_absolute_difference_in_changes_between_members_as_percent_of_their_mean_size": 28.2}, "LDA against r²SCAN+rVV10": {"on_each_member's_sign": {"agree": 2, "disagree": 0}, "on_each_pair's_order": {"agree": 1, "disagree": 0}, "mean_difference": -8.4, "mean_absolute_difference_as_percent_of_the_mean_size": 10.9, "mean_absolute_difference_in_changes_between_members_as_percent_of_their_mean_size": 17.1}}}, {"quantity": "the gap, in eV", "methods_and_checks": ["DFT in VASP at 0 K, in small ordered cells, from structures that the learned potential PET-MAD proposed. Each functional has its own relaxations, but for the hybrids and any G₀W₀, which are on the r²SCAN+rVV10 structures. Of the checks against measurements that bear on such cells, HSE06 passed 1 and missed none, as the members' records say. A doped cell is one arrangement in one shape of cell, either of which can decide the sign of a change."], "members": [{"member": "4 Sb for Ti", "note": "As the cell repeats, its added Sb and Zn atoms form an endless network of sites under 4.7 Å apart.", "r²SCAN+rVV10": 2.15, "PBEsol": 1.61, "LDA": 1.66, "HSE06": 3.34, "dielectric-dependent hybrid": 3.34}, {"member": "4 Ta for Ti", "note": "As the cell repeats, its added Ta and Zn atoms form an endless network of sites under 4.7 Å apart.", "r²SCAN+rVV10": 2.59, "PBEsol": 2.2, "LDA": 2.2, "HSE06": 3.81, "dielectric-dependent hybrid": 3.61}], "agreement": {"margin": 0.02, "all methods": {"on_each_member's_sign": {"agree": 2, "disagree": 0}, "on_each_pair's_order": {"agree": 1, "disagree": 0}}, "PBEsol against r²SCAN+rVV10": {"on_each_member's_sign": {"agree": 2, "disagree": 0}, "on_each_pair's_order": {"agree": 1, "disagree": 0}, "mean_difference": -0.465, "mean_absolute_difference_as_percent_of_the_mean_size": 19.6, "mean_absolute_difference_in_changes_between_members_as_percent_of_their_mean_size": 34.1}, "LDA against r²SCAN+rVV10": {"on_each_member's_sign": {"agree": 2, "disagree": 0}, "on_each_pair's_order": {"agree": 1, "disagree": 0}, "mean_difference": -0.44, "mean_absolute_difference_as_percent_of_the_mean_size": 18.6, "mean_absolute_difference_in_changes_between_members_as_percent_of_their_mean_size": 22.7}, "HSE06 against r²SCAN+rVV10": {"on_each_member's_sign": {"agree": 2, "disagree": 0}, "on_each_pair's_order": {"agree": 1, "disagree": 0}, "mean_difference": 1.21, "mean_absolute_difference_as_percent_of_the_mean_size": 50.8, "mean_absolute_difference_in_changes_between_members_as_percent_of_their_mean_size": 6.8}, "dielectric-dependent hybrid against r²SCAN+rVV10": {"on_each_member's_sign": {"agree": 2, "disagree": 0}, "on_each_pair's_order": {"agree": 1, "disagree": 0}, "mean_difference": 1.1, "mean_absolute_difference_as_percent_of_the_mean_size": 46.6, "mean_absolute_difference_in_changes_between_members_as_percent_of_their_mean_size": 38.6}}}]}